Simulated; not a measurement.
{"formula": "Ca2MgAl2Si3O12", "space_group": "P-1", "property": "surface energy and band edges", "of": {"face": "(0 1 0)", "termination": "2 O, with MgAlO2 at 0.42 Å beneath it as cut"}, "method": {"name": "r²SCAN on a slab, with HSE06 for the band edges that are marked so", "program": "dft", "known_error": "In our tests on ten faces, ionisation energies were on average 0.4 eV off in HSE06 and 0.8 in r²SCAN, and up to 1.1 and 1.7 too low (MgO), and seven faces' affinities 0.3 and 0.4 eV off on average, and up to 0.9 and 1.2; the surface energy is untested."}, "notes": ["The band edges are the crystal's own, and leave out the face's states in the gap.", "The slab is bare and stoichiometric. A learned potential (PET-OMat) chose its cut and starting positions, from which r²SCAN relaxed it, with its middle held. A reconstruction may have been missed.", "The remaining notes are on the crystal's structure and ground state.", "The gap in r²SCAN is typically 20 to 30% too narrow, by our tests."], "caution": "The crystal's structure or ground state is in some doubt; see the notes after the results.", "values": {"surface_energy_J_per_m2": 1.13, "ionisation_energy_eV": 7.66, "electron_affinity_eV": 1.8, "ionisation_energy_hse06_eV": 8.46, "electron_affinity_hse06_eV": 1.56, "gap_at_face_eV": 4.67, "filled_surface_states_above_valence_top_eV": 0.56, "empty_surface_states_below_conduction_bottom_eV": 0.63, "tensile_surface_stress_averaged_over_directions_N_per_m": 1.2, "outer_atoms_move_out_from_slab_middle_A": {"O": 0.04}}, "structure": {"cell": {"a": 6.505, "b": 6.546, "c": 10.558, "alpha": 78.29, "beta": 77.72, "gamma": 84.21}, "sites": [["Ca", "2i", 0.1887, 0.3094, 0.3766], ["Ca", "2i", 0.1953, 0.2963, 0.8707], ["Mg", "2i", 0.4049, 0.0947, 0.1257], ["Al", "2i", 0.314, 0.6105, 0.6079], ["Al", "2i", 0.4115, 0.0844, 0.6212], ["Si", "2i", 0.1147, 0.8113, 0.3624], ["Si", "2i", 0.1221, 0.7996, 0.8608], ["Si", "2i", 0.3076, 0.6238, 0.1139], ["O", "2i", 0.1096, 0.1059, 0.0896], ["O", "2i", 0.1233, 0.096, 0.5943], ["O", "2i", 0.1234, 0.6821, 0.2411], ["O", "2i", 0.1269, 0.6518, 0.7529], ["O", "2i", 0.1574, 0.6303, 0.4877], ["O", "2i", 0.1737, 0.6324, 0.9956], ["O", "2i", 0.2997, 0.9739, 0.3239], ["O", "2i", 0.3054, 0.9663, 0.806], ["O", "2i", 0.3885, 0.3903, 0.1647], ["O", "2i", 0.395, 0.3516, 0.6534], ["O", "2i", 0.4769, 0.7989, 0.0698], ["O", "2i", 0.4806, 0.8192, 0.5636]], "relaxed_in": "r²SCAN", "starting_structure": "a calculated one from the Materials Project", "slab": {"atoms": 120, "thickness_A": 19.2, "surface_cell": {"a": 6.51, "b": 10.56, "gamma": 102.3}}}, "ground_state": {"method": "r²SCAN", "program": "dft", "energy_above_hull_meV_per_atom": 6, "magnetic_order": "none"}, "notes_on_the_results": {"notes": ["The cut breaks 6.0 Al–O (1.93 to 1.95 Å), 6.0 Ca–O (2.38 to 2.39 Å) and 6.0 Mg–O (2.07 to 2.12 Å) bonds per nm², for the two new faces together.", "The remaining notes are on the crystal's structure and ground state.", "Learned potentials relaxed some other structures of this formula and put them higher, and DFT didn't calculate them, so one may still be lower."]}, "run_times": {"this_property": ["The learned potential PET-OMat, first guess at the structure, which DFT may not use (40 atoms): 11 s on 4 vCPUs (Intel Xeon).", "The learned potential PET-OMat, screening and relaxations of candidate slabs, 4 runs: from 2.2 min (at most 128 atoms, 1 face) to 15 min (at most 128 atoms, 12 faces) on 16 vCPUs, summing to 32 min.", "r²SCAN relaxation in a fixed cell, 8 runs (cell with vacuum): from 21 s (80 atoms, 6 k-points, 5 steps) to 83 s (120 atoms, 6 k-points, 7 steps) on 16 vCPUs, summing to 6.8 min.", "r²SCAN single point, 15 runs: from 7 s (40 atoms, 32 k-points) to 1.9 min (120 atoms, 16 k-points, cell with vacuum) on 16 vCPUs, summing to 9.7 min.", "r²SCAN single point with band energies, 6 runs: from 6 s (40 atoms, 18 k-points, bands at 1 k-point) to 2.4 min (120 atoms, 16 k-points, bands at 20 k-points, cell with vacuum) on 16 vCPUs, summing to 7.4 min.", "HSE06 single point with band energies (40 atoms, 18 k-points, bands at 1 k-point): 35 s on 16 vCPUs (Intel Xeon).", "HSE06 single point, 4 runs (80 atoms, 4 k-points, cell with vacuum): 44 s to 2.3 min each on 16 vCPUs, summing to 6.9 min.", "Together these used 17 vCPU-hours.", "These runs were for 4 cuts of its faces together."]}}